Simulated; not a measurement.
{"material": "amorphous Si₅₂B₄₈ oxynitride with 10% N", "family": "silicate glasses and oxynitrides", "design": {"base": "Si", "second": "B", "second_percent": 48, "third": null, "third_percent": 0, "fourth": null, "fourth_percent": 0, "nitrogen": 10}, "nominal_atomic_percent": {"B": 17.94, "N": 6.26, "O": 56.37, "Si": 19.43}, "method": "One cell of this glass, which learned potentials quenched from the melt and DFT then relaxed. One cell's values scatter about the glass's. Springs kept the hot anions from pairing. So fast a quench leaves more disorder than a real glass has, and the composition may really crystallise or unmix. VASP then calculated the cells in r²SCAN+rVV10 at one k-point, without spin. A cell counts as relaxed if no force is over 0.15 eV/Å. A learned potential proposes how the ions follow a strain or a field, and directions in which it slides are pinned. That can leave one cell's modulus a fifth too high. The moduli are Voigt's averages, an upper bound. Neighbours are counted within 1.32 times the cation's usual distance to its three nearest anions, and their means are over the cations. The mean bond length averages each kind of bond's median. The formation energy is from the elements' crystals and molecules, whose runs had their own cutoff and k-meshes, with no correction. The electrons' responses are plain r²SCAN's. The spectrum is of independent electrons on a finer mesh, with the empty bands raised by HSE06's shift. Tauc's line is fitted where α is 30,000 to 200,000 per cm, and no gap is given where it ends well below the cells' lowest transitions. The index is at 633 nm, from ε∞ in a finite field, with that spectrum's dispersion.", "check_against_measurements": {"summary": "Against measurements on dense films and bulk glasses of oxides and oxynitrides, this method's mean error, and its root-mean-square error in a change, were: density 1% low and 5% (45 cases); Young's modulus 18% low and 21% (29 cases); index 1% high and 3% (34 cases); dielectric constant κ 3% low and 37% (76 cases); Tauc gap 13% low and 23% (31 cases, and 1 with no value). Over amorphous materials of all sorts, they were 1% high and 2% for 50 bond lengths, and 1% high and 13% for 53 coordination numbers. No formation energy or thermal conductivity was compared.", "properties": {"density": {"bar": "met", "least_change_taken_as_resolved": "12%"}, "Young's modulus": {"bar": "missed, with an error in a change of 21% (23% among films), against a bar of 11% and 64% for predicting no change", "least_change_taken_as_resolved": "26%"}, "refractive index": {"bar": "missed, with an error in a change of 4.1% among films, against a bar of 3.5% and 19% for predicting no change", "least_change_taken_as_resolved": "7%"}, "dielectric constant κ": {"bar": "missed, with an error in a change of 37% (45% among films), against a bar of 15% and 90% for predicting no change", "least_change_taken_as_resolved": "57%"}, "Tauc gap": {"bar": "missed, with an error in a change of 23%, against a bar of 9% and 39% for predicting no change", "least_change_taken_as_resolved": "26%"}, "mean bond length": {"bar": "missed, with an error in a change of 2.7% among films, against a bar of 2% and 22% for predicting no change", "least_change_taken_as_resolved": "4%"}, "mean coordination number": {"bar": "missed, with an error in a change of 13% (15% among films), against a bar of 10% and 69% for predicting no change", "least_change_taken_as_resolved": "17%"}}}, "caution": "Some of these results are doubtful; see the notes after them.", "atoms_in_the_cell": {"B": 18, "N": 6, "O": 56, "Si": 19}, "density_g_per_cm3": 2.228, "youngs_modulus_gpa": 57.059, "mean_coordination": 3.486, "mean_bond_length_angstrom": 1.529, "formation_energy_ev_per_atom": -2.576, "static_dielectric_constant": 4.055, "refractive_index": 1.533, "tauc_gap_ev": 6.359, "bulk_modulus_gpa": 36.76, "shear_modulus_gpa": 22.983, "electronic_dielectric_constant": 2.32, "hse06_gap_between_levels_at_gamma_ev": 6.227, "failures": [], "structure_from_the_learned_potential": {"cubic_cell_side_angstrom": 10.824, "positions_angstrom": {"B": [[4.953, 6.473, 7.188], [6.651, 3.524, 1.735], [7.251, 7.352, 5.611], [4.37, 3.607, 0.798], [3.061, 2.361, 7.131], [0.394, 4.901, 6.61], [1.402, 10.783, 3.253], [1.484, 0.621, 9.79], [10.453, 7.561, 2.8], [7.389, 0.732, 8.352], [0.423, 4.73, 10.209], [9.739, 3.022, 6.775], [3.773, 4.754, 7.792], [8.897, 7.22, 7.355], [1.73, 8.969, 9.416], [1.731, 10.369, 7.498], [2.368, 2.95, 10.271], [7.749, 3.031, 8.287]], "N": [[3.767, 3.961, 2.051], [1.822, 10.309, 8.949], [2.896, 6.777, 1.35], [7.11, 1.89, 8.846], [4.101, 5.601, 3.841], [1.046, 6.052, 10.097]], "O": [[10.358, 2.201, 5.888], [10.405, 6.679, 3.829], [7.699, 10.402, 7.851], [5.64, 7.114, 1.076], [2.338, 9.824, 3.524], [6.411, 6.714, 4.749], [5.731, 3.38, 0.718], [7.768, 6.203, 10.638], [10.374, 2.283, 1.409], [1.16, 3.584, 10.202], [10.442, 4.063, 7.351], [9.93, 8.804, 2.996], [0.995, 5.938, 7.231], [9.084, 1.692, 3.511], [6.672, 8.593, 9.96], [8.14, 6.621, 6.362], [7.987, 8.309, 1.366], [2.187, 2.034, 6.131], [7.944, 3.166, 1.535], [5.014, 9.85, 8.221], [8.452, 2.827, 7.087], [2.4, 1.601, 10.026], [9.889, 4.644, 10.248], [4.965, 5.074, 7.208], [0.528, 4.737, 5.269], [5.046, 0.293, 5.862], [9.333, 10.62, 1.144], [4.115, 8.14, 10.049], [7.145, 8.714, 5.799], [9.317, 8.529, 7.181], [3.041, 3.645, 7.574], [1.468, 5.107, 2.861], [7.744, 10.235, 3.151], [9.833, 4.199, 3.147], [4.093, 9.262, 1.546], [3.224, 5.777, 8.528], [5.648, 7.202, 8.102], [2.818, 10.062, 6.718], [4.614, 0.253, 3.338], [3.584, 3.539, 10.502], [1.519, 8.636, 10.733], [9.19, 6.549, 8.492], [0.882, 0.731, 4.245], [4.461, 8.366, 3.92], [0.628, 0.084, 6.895], [0.243, 0.649, 10.325], [0.136, 7.185, 1.585], [1.811, 8.012, 8.438], [1.014, 0.144, 1.964], [6.305, 3.986, 2.989], [7.722, 4.28, 8.851], [3.861, 1.452, 7.75], [6.761, 1.443, 4.438], [4.531, 2.707, 4.462], [4.302, 7.121, 6.172], [8.765, 10.737, 5.492]], "Si": [[1.735, 6.412, 8.577], [5.338, 8.492, 9.034], [4.751, 4.01, 3.469], [4.791, 6.955, 4.626], [0.815, 1.248, 5.763], [3.0, 5.451, 2.468], [3.89, 9.639, 3.106], [8.641, 5.403, 9.526], [7.041, 7.537, 0.331], [0.144, 5.152, 3.774], [5.184, 1.196, 4.529], [4.185, 7.813, 0.825], [9.269, 2.876, 2.423], [8.741, 9.494, 2.127], [10.642, 0.739, 1.043], [8.102, 0.618, 4.175], [4.2, 10.782, 7.182], [8.286, 9.614, 6.541], [1.367, 7.14, 0.55]]}}, "structure_relaxed_by_dft": {"cubic_cell_side_angstrom": 10.839, "positions_angstrom": {"B": [[4.972, 6.471, 7.198], [6.646, 3.527, 1.737], [7.277, 7.376, 5.614], [4.351, 3.607, 0.81], [3.072, 2.326, 7.155], [0.393, 4.898, 6.647], [1.413, 10.829, 3.242], [1.465, 0.616, 9.762], [10.454, 7.58, 2.814], [7.396, 0.759, 8.34], [0.417, 4.756, 10.219], [9.755, 3.014, 6.801], [3.791, 4.734, 7.804], [8.916, 7.238, 7.37], [1.744, 8.98, 9.425], [1.729, 10.351, 7.485], [2.346, 2.961, 10.242], [7.747, 3.04, 8.313]], "N": [[3.764, 3.986, 2.065], [1.808, 10.309, 8.935], [2.898, 6.799, 1.367], [7.096, 1.907, 8.847], [4.119, 5.622, 3.856], [1.056, 6.071, 10.126]], "O": [[10.374, 2.193, 5.91], [10.395, 6.691, 3.839], [7.709, 10.444, 7.834], [5.645, 7.138, 1.096], [2.366, 9.887, 3.519], [6.428, 6.749, 4.751], [5.715, 3.367, 0.728], [7.765, 6.216, 10.663], [10.373, 2.288, 1.384], [1.137, 3.598, 10.149], [10.475, 4.041, 7.392], [9.932, 8.826, 3.01], [1.009, 5.925, 7.27], [9.093, 1.707, 3.504], [6.678, 8.599, 9.979], [8.165, 6.641, 6.369], [7.993, 8.329, 1.375], [2.18, 2.027, 6.158], [7.948, 3.187, 1.537], [5.031, 9.824, 8.208], [8.465, 2.82, 7.11], [2.37, 1.616, 9.962], [9.897, 4.69, 10.287], [4.967, 5.071, 7.194], [0.48, 4.755, 5.298], [5.035, 0.262, 5.847], [9.342, 10.634, 1.151], [4.123, 8.138, 10.065], [7.174, 8.742, 5.808], [9.339, 8.552, 7.195], [3.084, 3.605, 7.615], [1.478, 5.141, 2.91], [7.749, 10.265, 3.162], [9.862, 4.21, 3.13], [4.106, 9.283, 1.545], [3.241, 5.75, 8.552], [5.66, 7.18, 8.134], [2.819, 10.024, 6.713], [4.671, 0.254, 3.327], [3.551, 3.54, 10.538], [1.532, 8.654, 10.747], [9.194, 6.571, 8.515], [0.886, 0.76, 4.236], [4.451, 8.388, 3.93], [0.63, 0.051, 6.868], [0.239, 0.634, 10.331], [0.144, 7.212, 1.603], [1.851, 8.008, 8.457], [1.009, 0.156, 1.953], [6.302, 3.989, 2.994], [7.741, 4.298, 8.863], [3.862, 1.392, 7.749], [6.789, 1.441, 4.498], [4.547, 2.703, 4.468], [4.336, 7.143, 6.19], [8.817, 10.753, 5.488]], "Si": [[1.763, 6.412, 8.607], [5.347, 8.481, 9.051], [4.751, 4.022, 3.488], [4.805, 6.981, 4.635], [0.814, 1.243, 5.764], [3.004, 5.475, 2.49], [3.914, 9.67, 3.104], [8.646, 5.424, 9.551], [7.044, 7.552, 0.347], [0.134, 5.167, 3.794], [5.208, 1.194, 4.537], [4.185, 7.827, 0.832], [9.282, 2.89, 2.41], [8.743, 9.516, 2.139], [10.649, 0.74, 1.03], [8.129, 0.63, 4.186], [4.202, 10.744, 7.17], [8.319, 9.643, 6.545], [1.368, 7.165, 0.562]]}}, "notes_on_the_results": {"known_limit": "Over the 6 cells of amorphous Si₅₂B₄₈ oxynitride with 10% N, 11 of the 107 B atoms have only two neighbours. The learned potential's fast quench often leaves such atoms, so boron's coordination here, and the properties that depend on it, needn't be a real glass's."}, "run_times": ["melt and quench on the learned potential PET-MAD-S 1.6 (with VASP's single points, to correct its pressure), 5 runs (99 atoms): 5,879 to 7,565 s each on 4 vCPUs (AMD EPYC).", "r²SCAN+rVV10 relaxation in VASP, 6 runs (99 atoms): 310 to 916 s each on 16 vCPUs (AMD EPYC, Intel Xeon).", "r²SCAN response to a field in VASP, 4 runs (99 atoms): 1,135 to 1,416 s each on 16 vCPUs (AMD EPYC).", "r²SCAN+rVV10 force constants in VASP, 4 runs (99 atoms): 472 to 605 s each on 16 vCPUs (AMD EPYC, Intel Xeon).", "r²SCAN+rVV10 elastic constants in VASP, 5 runs (99 atoms): 408 to 1,152 s each on 16 vCPUs (AMD EPYC, Intel Xeon).", "HSE06 levels in VASP, 4 runs (99 atoms): 105 to 149 s each on 16 vCPUs (AMD EPYC, Intel Xeon).", "r²SCAN optical spectrum in VASP, 4 runs (99 atoms): 185 to 406 s each on 16 vCPUs (AMD EPYC, Intel Xeon).", "r²SCAN response to a field in VASP (again, by damped steps, as the Born charges had missed their sum rule), 3 runs (99 atoms): 1,149 to 2,005 s each on 16 vCPUs (AMD EPYC, Intel Xeon).", "melt and quench on the learned potential PET-MAD-S 1.6 (99 atoms): 4,708 s on 4 vCPUs (AMD EPYC).", "r²SCAN+rVV10 elastic constants in VASP, with no result: 912 s on 16 vCPUs (AMD EPYC)."]}